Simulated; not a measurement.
{"formula": "MgZrTi2C", "space_group": "P4/mmm", "property": "relaxed structure and formation energy", "method": {"name": "r²SCAN", "program": "dft", "known_error": "On alloys and other crystals with few anions or none in our tests, it missed measured formation enthalpies by 0.05 eV per atom and volumes by 1.5% on average. Its competing phases and elements may have used any of our builds. Put on one zero, their energies agreed within 0.13 meV per atom in nine of ten, but about one magnetic run in fifty ended in another state."}, "notes": ["A learned potential took the relaxation's first steps, and DFT finished it. No distortion of lower symmetry was looked for, except any that an order of spins or orbitals brings, so the crystal may be unstable against one.", "The hull is built from a list of measured and predicted phases of these elements, in the same method. Most of those were relaxed by a learned potential and then loosely by DFT, which in a few left the potential's cell as it was.", "In our tests the cohesive energies of 22 transition metals missed by 0.4 eV per atom on average, and a compound carries its elements' errors in proportion.", "The states at the Fermi level are averaged over about 0.1 eV.", "Our list of phases has no other structure of this formula, so none was compared."], "caution": "Some of these results are doubtful; see the notes after them.", "structure": {"cell": {"a": 4.282, "c": 4.556}, "sites": [["Mg", "1a", 0, 0, 0], ["Zr", "1c", 0.5, 0.5, 0], ["Ti", "2e", 0, 0.5, 0.5], ["C", "1d", 0.5, 0.5, 0.5]], "relaxed_in": "r²SCAN", "before_relaxation": {"source": "a calculated one from the Alexandria database", "space_group": "P4/mmm", "cell": {"a": 4.29, "c": 4.568}, "sites": [["Mg", "1a", 0, 0, 0], ["Zr", "1c", 0.5, 0.5, 0], ["Ti", "2e", 0, 0.5, 0.5], ["C", "1d", 0.5, 0.5, 0.5]]}}, "values": {"formation_energy_eV_per_atom": -0.373, "energy_above_hull_meV_per_atom": 88, "cohesive_energy_eV_per_atom": 5.25, "band_gap_eV": 0.0, "states_at_fermi_level_per_eV_per_atom": 0.34, "unenhanced_sommerfeld_coefficient_mJ_per_K2_per_mol_of_atoms": 0.81, "density_g_per_cm3": 4.44, "volume_Å3_per_atom": 16.71, "magnetic_order": "antiferromagnetic", "kind_of_order_is_decided_in_this_method": true, "net_moment_μB_per_formula_unit": 0.0, "dimensions_of_bonding": 3, "is_polar": false, "nearest_neighbours_Å": {"Ti–C": 2.14, "Zr–C": 2.28, "Mg–Zr": 3.03}, "neighbours": {"Mg": "4 Zr at 3.03 Å and 8 Ti at 3.13 Å [cuboctahedron]", "Zr": "2 C at 2.28 Å (180° apart), 4 Mg at 3.03 Å and 8 Ti at 3.13 Å", "Ti": "2 C at 2.14 Å (180° apart), 4 Ti at 3.03 Å, 4 Mg at 3.13 Å and 4 Zr at 3.13 Å", "C": "4 Ti at 2.14 Å and 2 Zr at 2.28 Å [CTi₄Zr₂ octahedron]"}, "lowest_mixture_of_other_formulas": [{"formula": "Ti3C2", "space_group": "Fddd", "share_of_atoms": 0.5, "formation_energy_eV_per_atom": -0.903, "structure_is_from": "Alexandria"}, {"formula": "MgZr", "space_group": "P4/nmm", "share_of_atoms": 0.4, "formation_energy_eV_per_atom": -0.023, "structure_is_from": "OQMD"}, {"formula": "Ti", "share_of_atoms": 0.1}], "energy_above_that_mixture_meV_per_atom": 88}, "notes_on_the_results": {"notes": ["The formation energy is relative to hcp Mg, ω-Zr (lower in r²SCAN than its usual form), ω-Ti (lower in r²SCAN than its usual form) and graphite.", "Only some starts reach its moments, and DFT often gives such a metal moments that the real one lacks, so this one's may not be real.", "In its magnetic order, a distortion strains the crystal by up to 0.2%, which is averaged out in the structure that is given."]}, "run_times": {"relaxation_and_ground_state": ["The learned potential PET-MAD, first guess at the structure, which DFT may not use (5 atoms): 15 s on 4 vCPUs (AMD EPYC).", "r²SCAN single point, 14 runs: from 4 s (5 atoms, 360 k-points, light settings) to 51 s (10 atoms, 196 k-points, spin-polarised, light settings) on 4 vCPUs, summing to 4.3 min.", "r²SCAN single point (10 atoms, 8×8×8 k-mesh, spin-polarised): 29 s on 16 vCPUs (Intel Xeon).", "r²SCAN relaxation (5 atoms, 432 k-points, 4 steps): 8 s on 4 vCPUs (AMD EPYC).", "r²SCAN relaxation (10 atoms, 8×8×8 k-mesh, spin-polarised, 4 steps): 23 s on 16 vCPUs (Intel Xeon).", "r²SCAN single point with band energies (10 atoms, 8×8×8 k-mesh, bands at 225 k-points, spin-polarised): 25 s on 16 vCPUs (Intel Xeon).", "Together these used 39 vCPU-minutes."]}}